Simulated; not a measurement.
{"formula": "YZrRu4", "space_group": "F-43m", "property": "orbital make-up of the electronic states", "method": {"name": "r²SCAN, with Löwdin's projections of the states", "program": "our DFT code", "known_error": "In our tests on 61 crystals, our DFT code and VASP agreed within 0.05 eV on a centre and 1 point on a share nine times in ten, but another choice of orbitals often changes a share by 10 to 60% of itself, and typically moves a centre by 0.1 eV, or by 0.3 for an early metal's d and 0.7 for a metal's p."}, "notes": ["Our DFT code projects the states on free atoms' orbitals, made orthogonal by Löwdin's method, and our own script averages over energy, so counts and shares are approximate.", "A shell's centre is the mean energy of the middle 80% of its filled states, over all its element's atoms, and its marks are the means around their 10% and 90% points. Its count includes its share of the bonds, so a formally empty shell has one too.", "Energies are from the Fermi level, and states are counted down to −12 eV, or −17 for Y 4d and Zr 4d. A shell may have gaps between its marks, so its centre is a mean and needn't be a level. Weight in a distant band can pull a mark far out, and the centre too.", "Densities of states are of both spins, and are converged to about 5%, except beside narrow peaks and in dips. Those at the Fermi level are averaged over about 0.1 eV, so beside a steep edge they take in its tail.", "The rest of the states lies in shells that aren't named, such as most elements' outer s, or in no orbital, as between the atoms. Most metals' empty p shells aren't projected on, so their neighbours' counts and shares take in part of that weight.", "The d shell of Y is wide enough to take in part of the neighbours' states, so its weight in the filled states and at the Fermi level can be too high."], "structure": {"cell": {"a": 7.411}, "sites": [["Y", "4a", 0, 0, 0], ["Zr", "4c", 0.25, 0.25, 0.25], ["Ru", "16e", 0.6247, 0.6247, 0.6247]], "relaxed_in": "r²SCAN", "starting_structure": "a calculated one from the Alexandria database"}, "values": {"filled_shells": {"Y 4d": {"electrons_per_atom": 2.1, "centre_eV": -2.53, "lower_mark_eV": -4.5, "upper_mark_eV": -0.7}, "Zr 4d": {"electrons_per_atom": 2.8, "centre_eV": -2.33, "lower_mark_eV": -4.3, "upper_mark_eV": -0.6}, "Ru 4d": {"electrons_per_atom": 7.2, "centre_eV": -2.72, "lower_mark_eV": -4.7, "upper_mark_eV": -0.6}}, "states_at_the_fermi_level_per_eV_per_atom": 0.55, "mean_states_per_eV_per_atom_in_ranges_from_the_fermi_level": {"−1.5 to 0 eV": 1.01, "−0.3 to 0 eV": 0.73, "0 to 0.3 eV": 1.37, "0 to 1.5 eV": 0.99}, "shares_at_the_fermi_level_percent": {"Ru 4d": 80, "Zr 4d": 9, "Y 4d": 5, "the rest": 7}, "states_at_the_fermi_level_per_eV_per_atom_of_its_element": {"Y 4d": 0.15, "Zr 4d": 0.29, "Ru 4d": 0.65}}, "ground_state": {"method": "r²SCAN", "program": "our DFT code", "energy_above_hull_meV_per_atom": 82, "magnetic_order": "none"}, "notes_on_the_results": {"notes": ["Within 1.5 eV of the Fermi level the density of states, per eV and atom and averaged over about 0.1 eV, is highest (1.62) at +0.20 eV. It stays above half of that from +0.03 to +0.38 eV. Within 1.5 eV of the Fermi level it is lowest (0.37) at +0.50 eV."]}, "run_times": {"this_property": ["Our DFT code, r²SCAN single point with density of states (6 atoms, 8×8×8 k-mesh, 15×15×15 k-mesh for the density of states): 42 s on 4 vCPUs (Intel Xeon)."]}}